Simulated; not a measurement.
{"formula": "NaLiCd2F6", "space_group": "R3", "property": "effective masses", "method": {"name": "r²SCAN without spin–orbit coupling or phonons, as the bare bands' conductivity masses, averaged over each edge's carriers at 300 K", "program": "The DFT code and BoltzTraP2 26.3.1", "known_error": "We have no test on bands as narrow as its holes', whose masses depend strongly on the functional, and whose real carriers often hop as small polarons, while in our tests the electrons' masses of 12 semiconductors were 8% off HSE06's."}, "notes": ["A carrier's mass is the harmonic mean over directions.", "The distance to the next band is the least at one k-point, among the states within 0.1 eV of the edge.", "The remaining notes are on the crystal's structure and ground state.", "The gap of a halide in r²SCAN is typically 25 to 35% too narrow, by our tests."], "structure": {"cell": {"a": 5.544, "c": 14.63}, "sites": [["Na", "3a", 0, 0, 0], ["Li", "3a", 0, 0, 0.4947], ["Cd", "3a", 0, 0, 0.2852], ["Cd", "3a", 0, 0, 0.7891], ["F", "9b", -0.004, 0.7122, 0.3974], ["F", "9b", 0.0354, 0.3409, 0.5584]], "relaxed_in": "r²SCAN", "starting_structure": "a calculated one from the Alexandria database"}, "values": {"electron_mass_mₑ": 0.53, "electron_density_of_states_mass_mₑ": 0.53, "effective_density_of_conduction_states_at_300_K_per_cm3": 9.6e+18, "conduction_bottom_at": "Γ", "distance_to_the_next_conduction_band_eV": 4.0, "hole_mass_mₑ": 3.9, "hole_masses_by_direction_mₑ": {"in the ab plane": 4.4, "along c": 3.2}, "hole_density_of_states_mass_mₑ": 13, "effective_density_of_valence_states_at_300_K_per_cm3": 1.2e+21, "valence_top_at": "Γ", "distance_to_the_next_valence_band_eV": 0.0}, "ground_state": {"method": "r²SCAN", "program": "dft", "energy_above_hull_meV_per_atom": 45, "magnetic_order": "none"}, "notes_on_the_results": {"notes": ["Two bands meet at the valence top, to within 5 meV."]}, "run_times": {"this_property": ["r²SCAN single point with band energies, 2 runs (10 atoms, 4×4×4 k-mesh): 4 s (bands at 1 k-point) and 9 s (bands at 74 k-points) on 4 vCPUs (Intel Xeon).", "r²SCAN single point with band energies, 4 runs (10 atoms, 4×4×4 k-mesh): from 9 s (bands at 262 k-points) to 13 s (bands at 320 k-points) on 16 vCPUs (Intel Xeon), summing to 44 s.", "BoltzTraP2, band interpolation and Boltzmann transport (10 atoms, 4 bands, 595 irreducible k-points): 7 s on 4 vCPUs (Intel Xeon).", "Together these used 13 vCPU-minutes."]}}